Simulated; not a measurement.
{"formula": "Sc6MnGa5", "space_group": "Immm", "property": "magnetocrystalline anisotropy and orbital moments", "method": {"name": "r²SCAN with spin–orbit coupling, in the projected form, by second variation, summed by tetrahedra", "program": "dft", "known_error": "On 20 ferromagnetic metals in our tests, given their measured structures and orders, it had the measured easy direction for 16 and the anisotropy constant within a factor of two for 10, but another order can reverse its sign. r²SCAN has no unique form for spins that can tilt. On 60 random magnets with small cells, in the DFT code but with smearing, older PAW data and coarser k-meshes, the spin–orbit part in its multicollinear form, which we trust less, differed from the projected form's by a median of 21%, and had the other sign for 6. In the projected form, second variation came within 10% of self-consistent runs for 56 of the 58 of those that had both."}, "notes": ["The anisotropy is for 0 K, and includes the dipolar energy. We haven't tested the orbital moments against measurements.", "An element's sites are numbered as they come in the structure.", "The remaining notes are on the crystal's structure and ground state.", "r²SCAN can give a metal moments that are too large, or that the real one lacks, and can choose the wrong order."], "values": {"anisotropy_constant_MJ_per_m3": 0.1, "anisotropy_energy_meV_per_magnetic_atom": 0.15, "easy_axis": "a", "direction_is_clear_of_the_k_point_error": true, "spin_magnetisation_T": 0.12, "orbital_moments_μB": {"spins along a": {"Sc2": -0.002, "Mn": 0.02}, "spins along b": {"Sc2": -0.002, "Mn": 0.011}}}, "structure": {"cell": {"a": 4.69, "b": 6.764, "c": 14.182}, "sites": [["Sc", "4g", 0, 0.2553, 0], ["Sc", "8l", 0, 0.2462, 0.3311], ["Mn", "2b", 0, 0.5, 0.5], ["Ga", "2c", 0.5, 0.5, 0], ["Ga", "4i", 0, 0, 0.1564], ["Ga", "4j", 0.5, 0, 0.3329]], "relaxed_in": "r²SCAN", "starting_structure": "a calculated one from the Alexandria database"}, "ground_state": {"method": "r²SCAN", "program": "dft", "energy_above_hull_meV_per_atom": 65, "magnetic_order": "ferromagnetic"}, "notes_on_the_results": {"notes": ["Spin–orbit coupling is added to the collinear state by second variation. In r²SCAN the spin moments within atomic spheres are Sc1 −0.14, Sc2 −0.18, Mn 3.79, Ga1 0.03 μB.", "The easiest direction is a. Spins along b cost 0.147 meV per magnetic atom more, and along c, the hardest, 0.147. The barrier between the first two is K = 0.104 MJ/m³, to within about 0.005 from the k-points and how they are summed.", "In meV per magnetic atom, the energy along b less that along a is made of +0.124 from spin–orbit coupling in second variation with smearing, +0.002 from removing the smearing and +0.021 from the dipolar fields between the atoms (without a sample's shape). Half the change in each element's spin–orbit energy is Sc +0.008, Mn +0.133, Ga −0.018. That splits what two elements cause together equally between them, and would add up to the first part if second order were exact.", "Orbital moments are means over a site's atoms, projected on orthogonalised (Löwdin) atomic orbitals, in second variation, and positive where parallel to the atom's spin.", "The anisotropy field 2|K|/M would be 2.16 T and the hardness 2.98, but no field, magnetic hardness or energy product is given as a value where μ₀M is under 0.2 T.", "The dipolar part is summed over the spin density of the run without spin–orbit coupling. It leaves out each atom's field on itself, taking an atom to be all the points that lie nearest to it. With touching spheres as the atoms, it would be +0.023 meV per magnetic atom, in place of +0.021.", "In its projected form, r²SCAN sees the spin density only along the direction that is being tested, so a tilt of the spins away from that direction has no exchange field.", "The finest k-mesh has 1,944 points. The directions' energies are summed on it by tetrahedra, which have no smearing but converge more slowly with the k-mesh. The density, the spin and orbital moments and the elements' shares have a Gaussian smearing of 0.1 eV. The PAW data and the cutoff, of 528 eV, are the defaults of the DFT code."]}, "run_times": {"this_property": ["r²SCAN single point (12 atoms, 243 k-points, spin-polarised): 51 s on 8 vCPUs (Intel Xeon).", "NumPy and SciPy, dipolar sum over the spin density: 9 s on 8 vCPUs (Intel Xeon).", "r²SCAN single point with force-theorem magnetic anisotropy, continued from the converged state (12 atoms, 243 k-points, 1,944-point k-mesh for the non-self-consistent bands, spin-polarised): 6.8 min on 8 vCPUs (Intel Xeon).", "Together these used 63 vCPU-minutes."]}}